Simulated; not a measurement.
{"material": "Im-3m Nb(110) on Pbcn FeAl₃Si₂(100)", "family": "joints between two conductors", "design": {"substrate": "FeAl3Si2", "film": "Nb", "fit": 1}, "method": "One abrupt interface between two stoichiometric slabs in vacuum, at 0 K, with the film strained to the substrate. Indices are on the axes of each space group's standard setting. Each crystal was relaxed beforehand in r²SCAN+rVV10 in VASP. The learned potential PET-MAD ranked its faces and endings, and with D3 chose the arrangement, and but for magnetic metals and some other magnets set the film's thinning and inner displacements and each slab's far face, which DFT holds as they are. r²SCAN+rVV10 in our DFT code (PAW, 480 eV, dipole correction) relaxed up to 6 Å on each side of the interface, and the same atoms of each slab alone, for up to three pairs of endings. The values are those of the pair with the highest work of separation less the cost of its two cuts, which is the potential's less what the bare slabs gain in DFT.", "check_against_measurements": {"summary": "The works were compared with published values for 30 pairs. The 6 pairs of solid elements, whose values rest on estimated surface energies, were 0.27 J/m² off (root mean square), but the 24 of a metal on a carbide, nitride or boride, mostly measured as liquid drops and then raised by 28% (the median by which the solid metals' calculated surface energies exceed their liquids' measured surface tensions), were 1.3 J/m² too high on average, and their differences hardly beat predicting none (1.15 against 1.26 J/m²). The work functions of 41 faces, nearly all of elements, were 0.31 eV off, and 0.11 eV too low on average. Works between other compounds, and the distance, are unchecked. About a fifth of the library was added after this comparison: most of its magnets, ordered alloys and semimetals, every crystal of over 24 atoms, and those with Pr, Nd or a noble gas.", "properties": {"work of separation": {"bar": "missed, with an error in a change of 1.18 J/m², against a bar of 0.45 and 1.44 for predicting no change", "least_change_taken_as_resolved": "1.45 J/m²"}, "contact potential": {"bar": "missed, with an error in a change of 0.41 eV, against a bar of 0.30 and 0.82 for predicting no change", "least_change_taken_as_resolved": "0.45 eV"}}}, "warnings": ["Nothing tests how far the two crystals would react in time, or whether this interface could be grown. Other faces, endings or oxygen contents can give very different values."], "substrate": {"formula": "FeAl3Si2", "space_group": "Pbcn", "lattice_lengths_A": [6.012, 6.014, 9.382], "face": "(100)", "cells_in_the_ending": 1, "outer_planes_before_relaxing": "Al₂Si₂, Fe₂Al₂ at 1.0 Å, Al₂Si₂ at 1.9 Å", "on_the_relaxed_bare_face": "each element's outermost atom lies at a depth of 0.0 Å for Al, 0.0 Å for Si and 1.1 Å for Fe", "bare_work_function_eV": 4.64}, "film": {"formula": "Nb", "space_group": "Im-3m", "lattice_lengths_A": [3.294, 3.294, 3.294], "face": "(110)", "cells_in_the_ending": 1, "outer_planes_before_relaxing": "Nb, Nb at 2.3 Å", "note": "The lattice lengths are the unstrained crystal's, and the bare levels the strained film's.", "bare_work_function_eV": 4.59}, "fit": "14 cells of Nb(110) on 2 of FeAl₃Si₂(100), with [1-1-3] along [011], in 112.8 Å² and 166 atoms; the film is strained by +3.2% and +1.8% in the plane and −3.8% along its normal", "values": {"work_of_separation_J_per_m2": 3.79, "shortest_distance_across_A": 2.56, "contact_potential_eV": -0.05}, "standard_errors": {}, "definitions": {"work_of_separation_J_per_m2": "The energy to part the interface into two relaxed slabs, with the film still strained.", "shortest_distance_across_A": "The shortest distance between an atom of the substrate and one of the film.", "contact_potential_eV": "The film's work function less the substrate's, on the bare faces that join."}, "search": ["the learned potential PET-MAD, with D3's dispersion, relaxed 32 placings, and has a work of separation of 3.98 J/m² for this one", "FeAl₃Si₂ ends, before relaxing and in one cell of its face, in Al₂Si₂, Fe₂Al₂ at 1.0 Å, Al₂Si₂ at 1.9 Å"], "other_endings": [], "bonding": "shortest distance across 2.56 Å (Nb–Si, the film's atom first); contacts within 1.17 times their covalent radii and 0.7 Å of both atoms' shortest: Nb–Si 12.4 per nm² at 2.56–3.16 Å, Nb–Al 22.2 per nm² at 2.63–3.29 Å, Nb–Fe 5.3 per nm² at 2.75–3.24 Å", "structure": {"cell_A": [[6.014, 9.382, 0.0], [-6.014, 9.382, 0.0], [0.0, 0.0, 35.84]], "symbols": "Si Si Al Al Fe Fe Al Al Al Al Si Si Si Si Al Al Fe Fe Al Al Al Al Si Si Si Si Al Al Fe Fe Al Al Al Al Si Si Si Si Al Al Fe Fe Al Al Al Al Si Si Si Si Al Al Fe Fe Al Al Al Al Si Si Si Si Al Al Fe Fe Al Al Al Al Si Si Si Si Al Al Fe Fe Al Al Al Al Si Si Si Si Al Al Fe Fe Al Al Al Al Si Si Nb Nb Nb Nb Nb Nb Nb Nb Nb Nb Nb Nb Nb Nb Nb Nb Nb Nb Nb Nb Nb Nb Nb Nb Nb Nb Nb Nb Nb Nb Nb Nb Nb Nb Nb Nb Nb Nb Nb Nb Nb Nb Nb Nb Nb Nb Nb Nb Nb Nb Nb Nb Nb Nb Nb Nb Nb Nb Nb Nb Nb Nb Nb Nb Nb Nb Nb Nb Nb Nb", "substrate_atoms": 96, "positions_from_the_learned_potential_A": [[-1.17, 15.88, 7.13], [-4.85, 11.19, 7.13], [-0.82, 12.75, 7.28], [0.82, 8.05, 7.27], [-2.88, 11.74, 8.21], [2.88, 7.05, 8.21], [2.97, 4.71, 7.84], [-2.98, 9.4, 7.85], [0.75, 5.91, 8.83], [-0.75, 10.61, 8.82], [1.11, 3.21, 9.14], [4.9, 7.9, 9.14], [1.92, 7.86, 10.12], [-1.93, 12.56, 10.11], [-3.74, 10.58, 10.23], [3.74, 5.89, 10.23], [-0.11, 16.39, 11.11], [0.11, 2.32, 11.11], [0.0, 18.75, 11.06], [-0.01, 4.67, 11.06], [3.78, 8.07, 11.91], [-3.79, 12.77, 11.91], [-1.95, 10.84, 12.09], [1.95, 6.15, 12.08], [-1.04, 15.54, 13.12], [-4.96, 10.85, 13.12], [-0.75, 12.76, 13.32], [0.76, 8.09, 13.25], [-2.86, 11.72, 14.09], [2.88, 7.04, 14.07], [3.0, 4.7, 14.1], [-2.97, 9.38, 14.09], [0.68, 5.79, 14.96], [-0.63, 10.44, 15.08], [1.12, 3.21, 15.01], [4.94, 7.92, 15.01], [1.74, 7.96, 15.86], [-1.79, 12.52, 15.98], [-3.72, 10.7, 16.28], [3.68, 6.12, 16.28], [-0.22, 16.53, 16.98], [0.24, 2.48, 16.97], [-5.66, 9.47, 17.53], [-0.1, 4.87, 17.58], [3.81, 8.55, 17.59], [2.31, 3.68, 17.66], [-1.82, 10.8, 17.99], [1.86, 6.72, 17.98], [-1.17, 6.5, 7.13], [1.17, 11.19, 7.13], [-0.82, 3.37, 7.28], [0.82, 17.43, 7.27], [3.13, 11.74, 8.21], [-3.13, 7.05, 8.21], [2.97, 14.09, 7.84], [3.04, 9.4, 7.85], [0.75, 15.3, 8.83], [-0.75, 1.22, 8.82], [1.11, 12.59, 9.14], [-1.11, 7.9, 9.14], [-4.09, 7.86, 10.12], [-1.93, 3.17, 10.11], [2.27, 10.58, 10.23], [-2.27, 5.89, 10.23], [-0.11, 7.01, 11.11], [0.11, 11.7, 11.11], [0.0, 9.37, 11.06], [-0.01, 14.06, 11.06], [-2.23, 8.07, 11.91], [2.23, 12.77, 11.91], [4.06, 10.84, 12.09], [1.95, 15.54, 12.08], [-1.07, 6.14, 13.09], [1.06, 10.84, 13.14], [-0.78, 3.39, 13.27], [0.78, 17.47, 13.28], [3.13, 11.71, 14.09], [-3.15, 7.01, 14.07], [2.95, 14.06, 14.07], [3.04, 9.4, 14.09], [0.71, 15.25, 15.05], [-0.69, 1.17, 15.04], [1.08, 12.57, 15.13], [-1.12, 7.86, 14.98], [-4.16, 7.97, 16.0], [-1.74, 3.31, 15.91], [2.29, 10.69, 16.36], [-2.26, 5.91, 16.26], [-0.19, 7.06, 16.86], [0.16, 11.74, 17.15], [0.34, 9.24, 17.66], [-0.51, 14.07, 17.49], [-2.26, 8.12, 17.7], [2.32, 13.12, 17.59], [4.35, 11.18, 17.91], [1.58, 15.55, 17.83], [-2.29, 9.14, 28.71], [-2.51, 7.47, 26.56], [-2.29, 9.14, 24.29], [-2.5, 7.41, 22.04], [-2.25, 9.26, 20.05], [-0.14, 7.13, 28.71], [-0.36, 5.46, 26.56], [-0.14, 7.13, 24.29], [-0.38, 5.43, 22.0], [-0.17, 7.18, 19.62], [2.0, 5.12, 28.71], [1.79, 3.45, 26.56], [2.0, 5.12, 24.29], [1.76, 3.41, 22.04], [1.95, 5.06, 19.95], [-2.72, 5.79, 28.71], [3.08, 13.5, 26.56], [-2.72, 5.79, 24.29], [3.11, 13.52, 22.01], [-2.56, 5.76, 19.57], [-0.57, 3.78, 28.71], [-0.79, 2.11, 26.56], [-0.57, 3.78, 24.29], [-0.78, 2.07, 22.04], [-0.58, 3.5, 19.77], [-4.44, 11.15, 28.71], [-4.65, 9.48, 26.56], [-4.44, 11.16, 24.29], [-4.66, 9.48, 22.03], [-4.41, 11.1, 19.59], [0.72, 13.83, 28.71], [0.5, 12.16, 26.56], [0.72, 13.84, 24.29], [0.5, 12.23, 22.09], [0.82, 13.84, 19.81], [2.86, 11.82, 28.71], [2.65, 10.15, 26.56], [2.86, 11.83, 24.29], [2.64, 10.14, 22.12], [2.79, 11.73, 19.91], [5.01, 9.81, 28.71], [4.8, 8.14, 26.56], [5.01, 9.81, 24.29], [4.81, 8.07, 22.02], [4.94, 9.65, 19.9], [-4.87, 7.8, 28.71], [0.93, 15.51, 26.56], [-4.87, 7.8, 24.29], [0.96, 15.55, 21.96], [-4.79, 7.85, 19.72], [0.29, 10.48, 28.71], [0.07, 8.81, 26.56], [0.29, 10.48, 24.29], [0.04, 8.8, 22.09], [0.24, 10.63, 19.89], [2.43, 8.47, 28.71], [2.22, 6.8, 26.56], [2.43, 8.47, 24.29], [2.19, 6.78, 22.06], [2.29, 8.48, 19.95], [-1.43, 15.84, 28.71], [-1.65, 14.17, 26.56], [-1.43, 15.85, 24.29], [-1.63, 14.23, 22.0], [-1.44, 15.87, 19.5], [-1.86, 12.49, 28.71], [-2.08, 10.82, 26.56], [-1.86, 12.5, 24.29], [-2.09, 10.91, 22.1], [-1.82, 12.66, 19.79]], "relaxed_positions_A": [[-1.17, 15.88, 7.13], [-4.85, 11.19, 7.13], [-0.82, 12.75, 7.28], [0.82, 8.05, 7.27], [-2.88, 11.74, 8.21], [2.88, 7.05, 8.21], [2.97, 4.71, 7.84], [-2.98, 9.4, 7.85], [0.75, 5.91, 8.83], [-0.75, 10.61, 8.82], [1.11, 3.21, 9.14], [4.9, 7.9, 9.14], [1.92, 7.86, 10.12], [-1.93, 12.56, 10.11], [-3.74, 10.58, 10.23], [3.74, 5.89, 10.23], [-0.11, 16.39, 11.11], [0.11, 2.32, 11.11], [0.0, 18.75, 11.06], [-0.01, 4.67, 11.06], [3.78, 8.07, 11.91], [-3.79, 12.77, 11.91], [-1.95, 10.84, 12.09], [1.95, 6.15, 12.08], [-1.05, 15.53, 13.13], [-4.96, 10.85, 13.14], [-0.74, 12.77, 13.32], [0.75, 8.09, 13.25], [-2.86, 11.72, 14.11], [2.88, 7.04, 14.09], [2.99, 4.69, 14.1], [-2.96, 9.38, 14.09], [0.66, 5.78, 14.98], [-0.67, 10.48, 15.12], [1.11, 3.2, 15.07], [4.93, 7.92, 15.06], [1.73, 7.91, 15.91], [-1.81, 12.56, 16.05], [-3.71, 10.68, 16.3], [3.69, 6.07, 16.3], [-0.22, 16.5, 17.03], [0.24, 2.44, 17.02], [-5.66, 9.44, 17.55], [-0.13, 4.83, 17.61], [3.8, 8.51, 17.62], [2.29, 3.63, 17.74], [-1.82, 10.79, 18.02], [1.86, 6.65, 18.02], [-1.17, 6.5, 7.13], [1.17, 11.19, 7.13], [-0.82, 3.37, 7.28], [0.82, 17.43, 7.27], [3.13, 11.74, 8.21], [-3.13, 7.05, 8.21], [2.97, 14.09, 7.84], [3.04, 9.4, 7.85], [0.75, 15.3, 8.83], [-0.75, 1.22, 8.82], [1.11, 12.59, 9.14], [-1.11, 7.9, 9.14], [-4.09, 7.86, 10.12], [-1.93, 3.17, 10.11], [2.27, 10.58, 10.23], [-2.27, 5.89, 10.23], [-0.11, 7.01, 11.11], [0.11, 11.7, 11.11], [0.0, 9.37, 11.06], [-0.01, 14.06, 11.06], [-2.23, 8.07, 11.91], [2.23, 12.77, 11.91], [4.06, 10.84, 12.09], [1.95, 15.54, 12.08], [-1.08, 6.13, 13.09], [1.06, 10.83, 13.15], [-0.77, 3.4, 13.27], [0.77, 17.48, 13.28], [3.13, 11.71, 14.1], [-3.15, 7.01, 14.09], [2.95, 14.06, 14.07], [3.03, 9.39, 14.1], [0.7, 15.23, 15.07], [-0.71, 1.15, 15.04], [1.1, 12.57, 15.17], [-1.11, 7.85, 15.03], [-4.18, 7.94, 16.03], [-1.72, 3.3, 15.93], [2.29, 10.66, 16.39], [-2.27, 5.9, 16.28], [-0.2, 7.03, 16.92], [0.18, 11.74, 17.21], [0.34, 9.23, 17.67], [-0.48, 14.07, 17.54], [-2.27, 8.1, 17.74], [2.32, 13.14, 17.63], [4.34, 11.16, 17.93], [1.59, 15.58, 17.92], [-2.28, 9.12, 28.77], [-2.5, 7.45, 26.62], [-2.28, 9.12, 24.34], [-2.49, 7.41, 22.11], [-2.25, 9.26, 20.1], [-0.13, 7.11, 28.77], [-0.35, 5.44, 26.62], [-0.13, 7.11, 24.34], [-0.37, 5.4, 22.08], [-0.17, 7.19, 19.67], [2.01, 5.1, 28.77], [1.8, 3.42, 26.62], [2.01, 5.1, 24.34], [1.77, 3.39, 22.1], [1.98, 5.05, 20.03], [-2.71, 5.77, 28.77], [3.09, 13.48, 26.62], [-2.71, 5.77, 24.34], [3.11, 13.49, 22.08], [-2.55, 5.73, 19.65], [-0.56, 3.75, 28.77], [-0.78, 2.08, 26.62], [-0.56, 3.76, 24.34], [-0.79, 2.05, 22.11], [-0.61, 3.47, 19.84], [-4.43, 11.13, 28.77], [-4.64, 9.46, 26.62], [-4.43, 11.13, 24.34], [-4.65, 9.46, 22.09], [-4.41, 11.08, 19.71], [0.73, 13.81, 28.77], [0.51, 12.14, 26.62], [0.73, 13.81, 24.34], [0.51, 12.2, 22.15], [0.82, 13.83, 19.89], [2.87, 11.8, 28.77], [2.66, 10.13, 26.62], [2.87, 11.8, 24.34], [2.65, 10.12, 22.17], [2.76, 11.69, 19.92], [5.02, 9.79, 28.77], [4.81, 8.12, 26.62], [5.02, 9.79, 24.34], [4.8, 8.06, 22.08], [4.94, 9.6, 19.93], [-4.86, 7.78, 28.77], [0.94, 15.49, 26.62], [-4.86, 7.78, 24.34], [0.98, 15.52, 22.08], [-4.77, 7.86, 19.82], [0.3, 10.46, 28.77], [0.08, 8.79, 26.62], [0.3, 10.46, 24.34], [0.04, 8.78, 22.17], [0.27, 10.59, 19.94], [2.44, 8.45, 28.77], [2.23, 6.78, 26.62], [2.44, 8.45, 24.34], [2.21, 6.75, 22.14], [2.28, 8.45, 20.0], [-1.42, 15.82, 28.77], [-1.64, 14.15, 26.62], [-1.42, 15.82, 24.34], [-1.62, 14.2, 22.06], [-1.44, 15.86, 19.63], [-1.85, 12.47, 28.77], [-2.07, 10.8, 26.62], [-1.85, 12.47, 24.34], [-2.08, 10.89, 22.17], [-1.79, 12.63, 19.85]], "largest_force_eV_per_A": 0.038}, "run_times": ["structure search with the learned potential PET-MAD and D3 (166 atoms): 216 s on 16 vCPUs (AMD EPYC).", "r²SCAN+rVV10 relaxation of a slab in our DFT code, 3 runs (70 to 166 atoms): 16 to 297 s each on 16 vCPUs (AMD EPYC).", "r²SCAN+rVV10 single point of a slab in our DFT code, 3 runs (70 to 166 atoms): 31 to 331 s each on 16 vCPUs (AMD EPYC, Intel Xeon)."]}